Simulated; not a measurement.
{"formula": "Sr5BiNi2O10", "space_group": "I4/mmm", "property": "magnetic ordering temperature, exchange couplings and magnons", "method": {"name": "r²SCAN linear response, with a classical Monte Carlo", "program": "The DFT code and UppASD 6.0.2"}, "notes": ["The spins are turned slightly, with all the electrons free to relax, and the energy is mapped on E = −Σ J e·e over pairs of unit vectors, so a positive J favours parallel spins.", "The response leaves out the U with which the crystal was relaxed.", "The Curie–Weiss temperature is much rougher than an ordering temperature, and can have the wrong sign where couplings compete.", "A coupling's neighbours are the number of such pairs that an atom of its first site has, on average.", "The values leave out spin–orbit coupling.", "The remaining notes are on the crystal's structure and ground state.", "r²SCAN+U can choose the wrong magnetic order, or give one to a crystal that really has none."], "caution": "Some of these results are doubtful; see the notes after them.", "structure": {"cell": {"a": 5.312, "c": 17.667}, "sites": [["Sr", "2a", 0, 0, 0], ["Sr", "8g", 0, 0.5, 0.151], ["Bi", "2b", 0, 0, 0.5], ["Ni", "4e", 0, 0, 0.2463], ["O", "4c", 0, 0.5, 0], ["O", "4e", 0, 0, 0.1353], ["O", "4e", 0, 0, 0.3751], ["O", "8f", 0.25, 0.25, 0.25]], "relaxed_in": "r²SCAN+U (U = 2.4 eV on Ni)", "starting_structure": "a calculated one from the Materials Project"}, "values": {"curie_temperature_K": 423, "mean_field_temperature_K": 716, "curie_weiss_temperature_K": 716, "model_keeps_the_order": true, "magnon_bandwidth_meV": 1600, "mean_spins_with_what_they_induce_μB": {"Ni": 0.5}, "chief_couplings": [{"pair": "Ni–Ni", "distance_Å": 3.76, "neighbours": 4, "J_meV": 46.8}, {"pair": "Ni–Ni", "distance_Å": 5.31, "neighbours": 4, "J_meV": -7.4}, {"pair": "Ni–Ni", "distance_Å": 7.51, "neighbours": 4, "J_meV": 7.1}, {"pair": "Ni–Ni", "distance_Å": 8.7, "neighbours": 1, "J_meV": 6.3}, {"pair": "Ni–Ni", "distance_Å": 8.96, "neighbours": 1, "J_meV": 16.5}, {"pair": "Ni–Ni", "distance_Å": 9.6, "neighbours": 8, "J_meV": -1.4}]}, "ground_state": {"method": "r²SCAN+U", "program": "dft", "energy_above_hull_meV_per_atom": 67, "magnetic_order": "ferromagnetic"}, "notes_on_the_results": {"notes": ["An oxide or a halide without a gap is often a false metal, whose couplings can be far from the real crystal's.", "In this calculation it is a metal.", "All of one atom's couplings add up to: Ni +185 meV. The model fades them out between 12 and 24 Å, and each sum is of the faded ones, though the chief couplings are given whole.", "In the model this order is stable against every small turn, so no spiral, canting or other order lies lower.", "Moments this small change their size as they turn, which the model leaves out, so the temperatures may be wrong by a factor of two or more.", "The magnons are from linear spin-wave theory without anisotropy, and the stiffness D of ħω = Dq² is 1610 meV Å², the geometric mean of three principal values that run from 1400 to 2200. That is an exchange stiffness A of 2.6 pJ/m. But the long waves depend too much on distant couplings for that to be given as a value. The higher magnons would be broadened by the electrons' spin flips. The model holds these small moments at a fixed size, so its magnons may be far off.", "The response is on a k-mesh of 512 points, with a smearing of 0.1 eV.", "A metal's distant couplings converge slowly. In our test on 142 metals of up to 16 atoms, by the force theorem, a k-mesh 1.5 times as fine, with the couplings faded out by 36 Å, changed the mean-field temperature by a median 1%. It changed those stiffnesses and magnon speeds that we would give as values by a median 3%, and one in ten by over 14%, and it reversed the order's stability against small turns in 9 of the metals.", "The remaining notes are on the crystal's structure and ground state.", "The crystal comes out as a metal with its U, which suits insulators: a U favours moments, and an order of charges or orbitals that would open a gap can be missed."]}, "run_times": {"this_property": ["r²SCAN single point (18 atoms, 75 k-points, spin-polarised, light settings): 24 s on 4 vCPUs (AMD EPYC).", "r²SCAN single point with exchange couplings (18 atoms, 512 k-points, spin-polarised): 5.9 min on 8 vCPUs (Intel Xeon).", "UppASD, classical Heisenberg Monte Carlo temperature scan with the model's ground state and spin waves (2 spins and 468 couplings per cell, supercells of some thousands of spins): 3.1 min on 2 vCPUs (Intel Xeon).", "Together these used 55 vCPU-minutes."]}}